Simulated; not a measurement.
{"fragment": "Mo(HI)(NH)I", "formula": "MoH2NI2", "face": "β-Mo₂N(001)", "about": "Part of a network of reactions for the thermal atomic layer deposition of Mo2N on itself. The slab was cut from the crystal at rev-vdW-DF2's lattice (a = 4.244, c = 7.987 Å), and is 10.3 Å thick, with its lowest 67% of atoms held and Mo and N outermost. In rev-vdW-DF2 it had the lowest surface energy of 12 endings with the film's own formula, of 8 low-index faces that aren't polar, each in its smallest cell. In rev-vdW-DF2's tests of this slab with Cl, CO and an adatom, a finer k-mesh than the energies' moved an energy of adsorption by up to 0.03 eV (1.3%), a wider cell (where the site was the same) by 0.01 eV (0.4%), and more held layers by 0.01 eV (0.6%), where the percentages are of those energies' mean size. In rev-vdW-DF2 3.5% of the bulk crystal's phonon modes are imaginary, down to 125i cm⁻¹, so it may distort, though this slab didn't. By that functional's static energies this ending would take up more N wherever the film is stable, so a lone fragment here binds to a face that would probably be partly covered. Vibrations are taken on a rigid slab, so by the reduced mass the stretch of a bond to one of its N, other than H's, can be a quarter or more too low. The film is taken to be this form of the crystal, though it may grow in another, or be amorphous.", "method": "Plane-wave PAW DFT. rev-vdW-DF2 made the structures and vibrations, from starts that learned potentials proposed, and r²SCAN+rVV10, optB88-vdW and RPBE are single points on those structures. optB88-vdW is close kin to rev-vdW-DF2, so their agreement shows little, and RPBE has no dispersion, so it binds large fragments too weakly. A star marks what is adsorbed. Each fragment is alone in its cell on a clean face, where a film that grows is crowded and rough. Energies are electronic, with no zero-point energy unless they say so. The slab is Mo72N36, with its lowest 72 atoms held, in a cell of 1.08 nm² by 27.5 Å, with a dipole correction. Its k-mesh is 2×2 shifted for structures and 3×3 shifted for energies, which are extrapolated from a Gaussian smearing of 0.2 eV. Each energy had a search for lower electronic states. rev-vdW-DF2's also tested for a magnet, and the other methods have spin only where it found one. Free molecules and solids were relaxed in rev-vdW-DF2 too, in cells and meshes of their own, and each method has one cutoff for them and the slab. Atoms count as bonded within 1.22 times the sum of their covalent radii plus 0.1 Å, and hollows of different stacking aren't told apart. Wavenumbers are with the slab held still, so by the reduced mass the stretch of a bond to one of its atoms is too low, by up to about half where that atom is much the lighter.", "search": "The learned potential PET-MAD relaxed 112 starts, which were made by docking it at random sites. It then tried 64 changes to the lowest. Another learned potential relaxed 144 more starts. DFT relaxed 5 of the proposed structures.", "known_errors": ["Against 9 binding energies of H, O and small molecules on Ru, Rh and Ir, derived from measurements, the mean absolute error was 0.33 eV (29% of the mean size) in rev-vdW-DF2, 0.49 (43%) in r²SCAN+rVV10, 0.33 (29%) in optB88-vdW and 0.29 (25%) in RPBE. In rev-vdW-DF2, all of them were too strong. RPBE's error is mostly that of NH₃ and two alkanes, which it binds too weakly or not at all. In rev-vdW-DF2, 7 differences between them of over 0.2 eV (0.61 on average) were 25% off, and 100% had the right sign. So rev-vdW-DF2 missed our pass mark (0.2 eV and 25%, with differences under 50% off and 85% right in sign). Trends between faces are barely tested. No measured case had a halogen, a precursor or a large ligand, or was on Mo or a compound.", "In all 26 whole reactions that were checked against tabulated enthalpies (of metal halides, carbonyls and RuO₄), all four methods put the way from the gaseous precursor to the film too far uphill, by a mean 1.6 to 1.9 eV a molecule (47% to 57% of the mean size). Their spread doesn't show this error, and how it's shared among the steps is unknown.", "A random 75 early fragments were searched again, about three times as hard and from another seed. In rev-vdW-DF2 that found a state over 0.1 eV lower (3% of a mean formation energy) in 6 of them, by at most 0.8 eV. The larger ones among them had had about 50 to 65 starts on PET-MAD, where later ones have 112."], "first_starts_that_became_something_else_on_PET-MAD": {"Mo(NH)I2* + H*": 51, "Mo(NH)I* + H* + I*": 33, "Mo(NH)I* + HI*": 10, "MoH(NH)I* + I*": 3, "others": 5}, "formation_energy_eV": {"reaction": "Mo(solid) + 2 HI(g) + NH3(g) → Mo(HI)(NH)I* + 1.5 H2(g)", "rev-vdW-DF2": -2.35, "r²SCAN+rVV10": -2.53, "optB88-vdW": -2.54, "RPBE": -0.93, "range": "1.61 eV, 77% of their mean size (0.19 eV without RPBE)", "signs": "agree"}, "in_rev-vdW-DF2": {"bonded": "Mo to 4 Mo; I to 1 Mo; N to 1 Mo", "bonds_to_the_slab_Å": {"Mo1–Mo(s)": [2.53, 2.82, 2.91, 2.91], "I4–Mo(s)": [2.82], "N5–Mo(s)": [2.01]}, "own_bonds_Å": {"Mo1–I2": 2.91, "I2–H3": 1.69, "Mo1–I4": 2.81, "Mo1–N5": 1.88, "N5–H6": 1.02}, "bader_charge_e": -0.59, "bader_charges_e": {"Mo1": 0.69, "I2": 0.04, "H3": -0.1, "I4": -0.44, "N5": -1.14, "H6": 0.37}, "work_function_eV": {"clean": 4.15, "with_it": 3.84}, "d_band_centre_of_the_bonded_atoms_when_clean_eV": -0.3, "largest_move_of_a_slab_atom_Å": 0.16, "wavenumbers_cm-1": "20 30 46 63 76 106 116 153 193 231 241 361 399 488 678 728 1822 3380", "poses_and_their_eV_above_it_on_the_structures_mesh": [["Mo to 4 Mo; I to 1 Mo; N to 1 Mo", 0.0], ["Mo to 4 Mo and 1 N; I to 3 Mo; N to 2 Mo", 0.03], ["Mo to 4 Mo and 1 N; I to 3 Mo; N to 2 Mo", 0.07]], "structure_Å": "Mo1 0.00 0.00 1.63; I2 -1.73 1.49 3.43; H3 -1.39 1.33 5.07; I4 2.11 1.65 2.48; N5 -1.20 -1.44 1.76; H6 -1.73 -1.87 2.52; Mo(s) -1.31 -1.64 -0.24; Mo(s) 1.70 1.36 -0.29; Mo(s) -1.23 1.27 -0.18; Mo(s) 1.60 -1.57 -0.23"}, "doubts": ["Some of these results are doubtful; see the notes after them."], "notes_on_the_results": {"doubts": ["It had the program's warning on its electronic state: density in vacuum.", "In DFT 1 of its 5 starts didn't stay whole, and the lowest of those became Mo(HI)(NH)* + I*, so this minimum may be a high and short-lived one, whose energy is no guide to how strongly the face binds it."]}, "run_times": ["a search for a fragment's poses with the learned potential PET-MAD (114 atoms): 871 s on 16 vCPUs (AMD EPYC).", "relaxations with a learned potential, and not DFT (114 atoms): 27 s on one shared H100.", "rev-vdW-DF2 relaxation of a slab, 6 runs (108 to 114 atoms): 56 to 812 s each on 16 vCPUs (AMD EPYC, Intel Xeon).", "rev-vdW-DF2 single point on a slab, with a search for lower electronic states, 4 runs (108 to 114 atoms): 31 to 3,096 s each on 16 vCPUs (AMD EPYC, Intel Xeon).", "r²SCAN+rVV10 single point on a slab, with a search for lower electronic states, 2 runs (108 to 114 atoms): 227 to 400 s each on 16 vCPUs (AMD EPYC, Intel Xeon).", "optB88-vdW single point on a slab, with a search for lower electronic states, 2 runs (108 to 114 atoms): 95 to 138 s each on 16 vCPUs (AMD EPYC, Intel Xeon).", "RPBE single point on a slab, with a search for lower electronic states, 2 runs (108 to 114 atoms): 122 to 192 s each on 16 vCPUs (Intel Xeon).", "rev-vdW-DF2 force constants of an adsorbate by finite differences in the DFT code (114 atoms): 956 s on 16 vCPUs (Intel Xeon)."]}